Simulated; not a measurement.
{"formula": "Sc3Mg2Pd3", "space_group": "P6_3/mcm", "property": "Bader charges", "method": {"name": "r²SCAN, with Bader's analysis of the density", "program": "our DFT code", "known_error": "In our tests on over 100 crystals, our DFT code's and VASP's mean charges of an element differed by 0.01 e in the median, and by about 0.3 e at most, in perchlorates, where our DFT code's match a calculation with all the electrons."}, "notes": ["A Bader charge is not an oxidation state: in a salt it's usually smaller, and in an alloy it also counts how the atoms share the space.", "Our own script averages the atoms' charges, and gives any maximum of the density on a bond between two like atoms of a non-metal or metalloid to those atoms.", "Electrons between the atoms, as in an electride, count as an atom's unless the density has a maximum there."], "values": {"mean_charges_e": {"Sc": 1.39, "Mg": 1.51, "Pd": -2.4}, "mean_basin_volumes_Å3": {"Sc": 13.7, "Mg": 6.1, "Pd": 32.3}}, "structure": {"cell": {"a": 7.931, "c": 5.509}, "sites": [["Sc", "6g", 0.2508, 0, 0.25], ["Mg", "4d", "1/3", "2/3", 0], ["Pd", "6g", 0.6026, 0, 0.25]], "relaxed_in": "r²SCAN", "starting_structure": "a calculated one from the Alexandria database"}, "ground_state": {"method": "r²SCAN", "program": "our DFT code", "energy_above_hull_meV_per_atom": 1, "magnetic_order": "none"}, "run_times": {"this_property": ["Our DFT code, r²SCAN single point with Bader charges (16 atoms, 441 k-points): 32 s on 4 vCPUs (AMD EPYC)."]}}